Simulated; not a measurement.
{"series": "The ions of TiF₄₋ₙ(NMe2)ₙ, in the gas", "what_changes": "the number of F ligands that NMe2 replaces, n", "about": "These values are gathered from the members' own records, and the series may have further members that aren't given here. A pair of members is compared in the methods that have both. The methods disagree on it if two put it in opposite orders, each by more than any stated margin, and it's otherwise too close to tell if one is within that margin. Signs are counted likewise. A percentage is null where the mean size is within the margin. Agreement between methods doesn't show that they're right.", "quantities": [{"quantity": "the vertical ionisation energy, in eV", "methods_and_checks": ["Single points in PySCF, in a triple-zeta basis with diffuse functions (quadruple zeta for CCSD(T)), on ωB97X-D3(BJ) structures, with a shared spin–orbit shift and, unless the value is vertical, zero-point energy. A member may never have been made. The check that follows covers only the members that are marked as within it. On 24 measured vertical ionisation energies of transition metals' compounds (d⁰ and d¹⁰ halides and oxides, metallocenes and two carbonyls), ωB97M-V is off by a mean of 0.22 eV (2.3%), which passes the limit of 5% that was set beforehand, as do its trends."], "members": [{"member": "TiF4", "note": "It's within the check.", "ωB97M-V": 15.35, "PBE0-D3(BJ)": 14.92, "r²SCAN-D4": 14.33, "B2GP-PLYP-D3(BJ)": 15.38, "CCSD(T)": 15.54}, {"member": "TiF3(NMe2)", "ωB97M-V": 9.44, "PBE0-D3(BJ)": 9.33, "r²SCAN-D4": 9.18, "B2GP-PLYP-D3(BJ)": 9.53, "CCSD(T)": 9.62}, {"member": "TiF2(NMe2)2", "ωB97M-V": 8.46, "PBE0-D3(BJ)": 8.32, "r²SCAN-D4": 8.17, "B2GP-PLYP-D3(BJ)": 8.44}, {"member": "Ti(NMe2)4", "note": "In the reference determinant of B2GP-PLYP-D3(BJ), Ti(NMe2)4⁺ at the neutral's structure is a mixture of spins (⟨S²⟩ is 0.96, against 0.75 for a pure doublet), which makes B2GP-PLYP-D3(BJ) less sure.", "ωB97M-V": 7.5, "PBE0-D3(BJ)": 7.12, "r²SCAN-D4": 6.79, "B2GP-PLYP-D3(BJ)": 7.41}], "agreement": {"margin": 0.05, "all methods": {"on_each_member's_sign": {"agree": 4, "disagree": 0}, "on_each_pair's_order": {"agree": 6, "disagree": 0}}, "PBE0-D3(BJ) against ωB97M-V": {"on_each_member's_sign": {"agree": 4, "disagree": 0}, "on_each_pair's_order": {"agree": 6, "disagree": 0}, "mean_difference": -0.265, "mean_absolute_difference_as_percent_of_the_mean_size": 2.6, "mean_absolute_difference_in_changes_between_members_as_percent_of_their_mean_size": 4.9}, "r²SCAN-D4 against ωB97M-V": {"on_each_member's_sign": {"agree": 4, "disagree": 0}, "on_each_pair's_order": {"agree": 6, "disagree": 0}, "mean_difference": -0.57, "mean_absolute_difference_as_percent_of_the_mean_size": 5.6, "mean_absolute_difference_in_changes_between_members_as_percent_of_their_mean_size": 11.0}, "B2GP-PLYP-D3(BJ) against ωB97M-V": {"on_each_member's_sign": {"agree": 4, "disagree": 0}, "on_each_pair's_order": {"agree": 6, "disagree": 0}, "mean_difference": 0.0025, "mean_absolute_difference_as_percent_of_the_mean_size": 0.6, "mean_absolute_difference_in_changes_between_members_as_percent_of_their_mean_size": 2.4}, "CCSD(T) against ωB97M-V": {"on_each_member's_sign": {"agree": 2, "disagree": 0}, "on_each_pair's_order": {"agree": 1, "disagree": 0}, "mean_difference": 0.185, "mean_absolute_difference_as_percent_of_the_mean_size": 1.5, "mean_absolute_difference_in_changes_between_members_as_percent_of_their_mean_size": 0.2}}}, {"quantity": "the adiabatic ionisation energy, in eV", "methods_and_checks": ["Single points in PySCF, in a triple-zeta basis with diffuse functions (quadruple zeta for CCSD(T)), on ωB97X-D3(BJ) structures, with a shared spin–orbit shift and, unless the value is vertical, zero-point energy. A member may never have been made. Each ion has the lowest form that any start reached. Other isomers weren't searched for, and may lie lower. The check that follows covers only the members that are marked as within it. On 23 measured adiabatic ionisation energies of transition metals' compounds (small oxides, carbonyls, Cp compounds and three monofluorides), ωB97M-V is off by a mean of 0.22 eV (2.9%), which passes the limit of 5% that was set beforehand, as do its trends."], "members": [{"member": "TiF4", "ωB97M-V": 14.38, "PBE0-D3(BJ)": 14.31, "r²SCAN-D4": 14.32, "B2GP-PLYP-D3(BJ)": 14.41, "CCSD(T)": 14.47}, {"member": "TiF3(NMe2)", "ωB97M-V": 8.79, "PBE0-D3(BJ)": 8.68, "r²SCAN-D4": 8.59, "B2GP-PLYP-D3(BJ)": 8.88, "CCSD(T)": 8.97}, {"member": "TiF2(NMe2)2", "note": "In the reference determinant of B2GP-PLYP-D3(BJ), TiF2(NMe2)2⁺ is a mixture of spins (⟨S²⟩ is 1.07, against 0.75 for a pure doublet), which makes B2GP-PLYP-D3(BJ) less sure.", "ωB97M-V": 7.7, "PBE0-D3(BJ)": 7.5, "r²SCAN-D4": 7.37, "B2GP-PLYP-D3(BJ)": 7.95}, {"member": "Ti(NMe2)4", "ωB97M-V": 6.81, "PBE0-D3(BJ)": 6.64, "r²SCAN-D4": 6.5, "B2GP-PLYP-D3(BJ)": 6.71}], "agreement": {"margin": 0.05, "all methods": {"on_each_member's_sign": {"agree": 4, "disagree": 0}, "on_each_pair's_order": {"agree": 6, "disagree": 0}}, "PBE0-D3(BJ) against ωB97M-V": {"on_each_member's_sign": {"agree": 4, "disagree": 0}, "on_each_pair's_order": {"agree": 6, "disagree": 0}, "mean_difference": -0.137, "mean_absolute_difference_as_percent_of_the_mean_size": 1.5, "mean_absolute_difference_in_changes_between_members_as_percent_of_their_mean_size": 1.9}, "r²SCAN-D4 against ωB97M-V": {"on_each_member's_sign": {"agree": 4, "disagree": 0}, "on_each_pair's_order": {"agree": 6, "disagree": 0}, "mean_difference": -0.225, "mean_absolute_difference_as_percent_of_the_mean_size": 2.4, "mean_absolute_difference_in_changes_between_members_as_percent_of_their_mean_size": 3.9}, "B2GP-PLYP-D3(BJ) against ωB97M-V": {"on_each_member's_sign": {"agree": 4, "disagree": 0}, "on_each_pair's_order": {"agree": 6, "disagree": 0}, "mean_difference": 0.0675, "mean_absolute_difference_as_percent_of_the_mean_size": 1.2, "mean_absolute_difference_in_changes_between_members_as_percent_of_their_mean_size": 4.7}, "CCSD(T) against ωB97M-V": {"on_each_member's_sign": {"agree": 2, "disagree": 0}, "on_each_pair's_order": {"agree": 1, "disagree": 0}, "mean_difference": 0.135, "mean_absolute_difference_as_percent_of_the_mean_size": 1.2, "mean_absolute_difference_in_changes_between_members_as_percent_of_their_mean_size": 1.6}}}, {"quantity": "the adiabatic electron affinity, in eV", "methods_and_checks": ["Single points in PySCF, in a triple-zeta basis with diffuse functions (quadruple zeta for CCSD(T)), on ωB97X-D3(BJ) structures, with a shared spin–orbit shift and, unless the value is vertical, zero-point energy. A member may never have been made. Each ion has the lowest form that any start reached. Other isomers weren't searched for, and may lie lower. The check that follows covers only the members that are marked as within it. On 36 measured adiabatic electron affinities of transition metals' compounds (mostly oxides and carbonyls, with only two halides), ωB97M-V is off by a mean of 0.20 eV (9.8%), which passes the limit of 12% that was set beforehand, as do its trends."], "members": [{"member": "TiF4", "ωB97M-V": 1.76, "PBE0-D3(BJ)": 1.57, "r²SCAN-D4": 1.15, "B2GP-PLYP-D3(BJ)": 1.63, "CCSD(T)": 1.65}, {"member": "TiF3(NMe2)", "ωB97M-V": 1.24, "PBE0-D3(BJ)": 1.05, "r²SCAN-D4": 0.67, "B2GP-PLYP-D3(BJ)": 1.01, "CCSD(T)": 1.05}, {"member": "TiF2(NMe2)2", "ωB97M-V": 0.92, "PBE0-D3(BJ)": 0.74, "r²SCAN-D4": 0.41, "B2GP-PLYP-D3(BJ)": 0.6}, {"member": "Ti(NMe2)4", "ωB97M-V": 0.54, "PBE0-D3(BJ)": 0.37, "r²SCAN-D4": 0.13, "B2GP-PLYP-D3(BJ)": 0.12}], "agreement": {"margin": 0.05, "all methods": {"on_each_member's_sign": {"agree": 4, "disagree": 0}, "on_each_pair's_order": {"agree": 6, "disagree": 0}}, "PBE0-D3(BJ) against ωB97M-V": {"on_each_member's_sign": {"agree": 4, "disagree": 0}, "on_each_pair's_order": {"agree": 6, "disagree": 0}, "mean_difference": -0.182, "mean_absolute_difference_as_percent_of_the_mean_size": 16.4, "mean_absolute_difference_in_changes_between_members_as_percent_of_their_mean_size": 1.8}, "r²SCAN-D4 against ωB97M-V": {"on_each_member's_sign": {"agree": 4, "disagree": 0}, "on_each_pair's_order": {"agree": 6, "disagree": 0}, "mean_difference": -0.525, "mean_absolute_difference_as_percent_of_the_mean_size": 47.1, "mean_absolute_difference_in_changes_between_members_as_percent_of_their_mean_size": 16.6}, "B2GP-PLYP-D3(BJ) against ωB97M-V": {"on_each_member's_sign": {"agree": 4, "disagree": 0}, "on_each_pair's_order": {"agree": 6, "disagree": 0}, "mean_difference": -0.275, "mean_absolute_difference_as_percent_of_the_mean_size": 24.7, "mean_absolute_difference_in_changes_between_members_as_percent_of_their_mean_size": 24.1}, "CCSD(T) against ωB97M-V": {"on_each_member's_sign": {"agree": 2, "disagree": 0}, "on_each_pair's_order": {"agree": 1, "disagree": 0}, "mean_difference": -0.15, "mean_absolute_difference_as_percent_of_the_mean_size": 10.0, "mean_absolute_difference_in_changes_between_members_as_percent_of_their_mean_size": 15.4}}}, {"quantity": "the peak of the total cross section for ionisation by electrons, in Å²", "methods_and_checks": ["The binary-encounter-Bethe (BEB) model, on PySCF's Hartree–Fock orbitals with its threshold moved to DFT's ionisation energy, or on G₀W₀'s levels from ωB97X-D3(BJ). Both have core potentials beyond Ne. On 1 measured peak cross section of a transition metal's compound, BEB on Hartree–Fock's levels is off by 0.30 Å² (2.0%), but that is too few to judge."], "members": [{"member": "TiF4", "BEB on Hartree–Fock's levels": 6.53, "BEB on G₀W₀'s levels": 7.68}, {"member": "TiF3(NMe2)", "BEB on Hartree–Fock's levels": 12.4, "BEB on G₀W₀'s levels": 14.6}, {"member": "TiF2(NMe2)2", "BEB on Hartree–Fock's levels": 19.3, "BEB on G₀W₀'s levels": 22.5}, {"member": "Ti(NMe2)4", "BEB on Hartree–Fock's levels": 35.1, "BEB on G₀W₀'s levels": 40.3}], "agreement": {"BEB on G₀W₀'s levels against BEB on Hartree–Fock's levels": {"on_each_member's_sign": {"agree": 4, "disagree": 0}, "on_each_pair's_order": {"agree": 6, "disagree": 0}, "mean_difference": 2.94, "mean_absolute_difference_as_percent_of_the_mean_size": 16.0, "mean_absolute_difference_in_changes_between_members_as_percent_of_their_mean_size": 14.2}}}, {"quantity": "the mean static electronic polarisability, in Å³", "methods_and_checks": ["ωB97M-V without its VV10 term, in PySCF, with all electrons in x2c-TZVPPall and diffuse functions. The polarisability is the electronic part alone, from the dipole in small static fields. The check that follows covers only the members that are marked as within it. On 16 measured polarisabilities (of hydrides, halides, three metallocenes and OsO4), ωB97M-V is off by a mean of 0.31 Å³ (3.6%), which passes the limit of 6% that was set beforehand, as do its trends."], "members": [{"member": "TiF4", "ωB97M-V": 4.89}, {"member": "TiF3(NMe2)", "ωB97M-V": 10.3}, {"member": "TiF2(NMe2)2", "ωB97M-V": 16.0}, {"member": "Ti(NMe2)4", "ωB97M-V": 27.4}]}]}